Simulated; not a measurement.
{"formula": "BaTaF7", "space_group": "Pa-3", "property": "relaxed structure and formation energy", "method": {"name": "r²SCAN", "program": "dft", "known_error": "On oxides and halides in our tests, it missed measured formation enthalpies by 0.07 eV per atom and volumes by 1% on average. Its competing phases and elements may have used one too. Put on one zero, their energies agreed within 0.13 meV per atom in nine of ten, but about one magnetic run in fifty ended in another state."}, "notes": ["A learned potential took the relaxation's first steps, and DFT finished it. No distortion of lower symmetry was looked for, except any that an order of spins or orbitals brings, so the crystal may be unstable against one.", "The values with spin–orbit coupling rest on a further run, with no atom moved. All the others leave it out.", "The hull is built from a list of measured and predicted phases of these elements, in the same method. Most of those were relaxed by a learned potential and then loosely by DFT, which in a few left the potential's cell as it was.", "In our tests the cohesive energies of 22 transition metals missed by 0.4 eV per atom on average, and a compound carries its elements' errors in proportion.", "A label such as Ba1 counts that element's sites, in the structure's order.", "The formation energy is relative to bcc Ba, bcc Ta and F₂ molecules.", "The gap of a halide in r²SCAN is typically 25 to 35% too narrow, by our tests."], "structure": {"cell": {"a": 9.908}, "sites": [["Ba", "4a", 0, 0, 0], ["Ba", "4b", 0.5, 0.5, 0.5], ["Ta", "8c", 0.2234, 0.2234, 0.2234], ["F", "8c", 0.3358, 0.3358, 0.3358], ["F", "24d", 0.0529, 0.1178, 0.2561], ["F", "24d", 0.1008, 0.1348, 0.7747]], "relaxed_in": "r²SCAN", "before_relaxation": {"source": "a calculated one from the Materials Project", "space_group": "Pa-3", "cell": {"a": 9.913}, "sites": [["Ba", "4a", 0, 0, 0], ["Ba", "4b", 0.5, 0.5, 0.5], ["Ta", "8c", 0.2236, 0.2236, 0.2236], ["F", "8c", 0.3364, 0.3364, 0.3364], ["F", "24d", 0.0526, 0.1186, 0.256], ["F", "24d", 0.101, 0.1336, 0.7743]]}}, "values": {"formation_energy_eV_per_atom": -3.851, "energy_above_hull_meV_per_atom": 0, "cohesive_energy_eV_per_atom": 5.64, "band_gap_eV": 6.54, "gap_is_direct": true, "least_direct_gap_eV": 6.54, "density_g_per_cm3": 6.16, "volume_Å3_per_atom": 13.51, "magnetic_order": "none", "formation_energy_with_spin_orbit_eV_per_atom": -3.849, "band_gap_with_spin_orbit_eV": 6.48, "least_direct_gap_with_spin_orbit_eV": 6.48, "dimensions_of_bonding": 3, "is_polar": false, "nearest_neighbours_Å": {"Ta–F": 1.93, "Ba–F": 2.73}, "neighbours": {"Ba1": "12 F (6 at 2.79 and 6 at 2.84 Å) [BaF₁₂ cuboctahedron]", "Ba2": "14 F (6 at 2.73, 2 at 2.82 and 6 at 3.19 Å)", "Ta": "7 F (4 at 1.93 and 3 at 2.01 Å)", "F1": "1 Ta at 1.93 Å and 1 Ba at 2.82 Å", "F2": "1 Ta at 2.01 Å and 2 Ba at 2.73 and 2.84 Å", "F3": "1 Ta at 1.93 Å and 2 Ba at 2.79 and 3.19 Å"}, "shortest_distances_of_other_pairs_Å": {"Ba–Ta": 3.83}, "lowest_mixture_of_other_formulas": [{"formula": "TaF5", "space_group": "C2/m", "share_of_atoms": 0.667, "formation_energy_eV_per_atom": -3.468, "structure_is_from": "the Materials Project"}, {"formula": "BaF2", "space_group": "Fm-3m", "share_of_atoms": 0.333, "formation_energy_eV_per_atom": -4.183, "structure_is_from": "the Materials Project"}], "energy_above_that_mixture_meV_per_atom": -144}, "notes_on_the_results": {"notes": ["Through its 12 F, Ba1 shares faces with 2 Ta, edges with 6 Ba, and corners with 6 Ta. Through its 14 F, Ba2 shares edges with 6 Ba and 6 Ta, and corners with 2 Ta. Through its 7 F, Ta shares a face with 1 Ba, edges with 3 Ba, and corners with 4 Ba.", "Learned potentials relaxed some other structures of this formula and put them higher, and DFT didn't calculate them, so one may still be lower. The nearest are in space groups P2_1/m and P2_1/c, and are estimated to lie about 10 and 125 meV per atom higher.", "The relaxed crystal is itself among the listed phases, one from the Materials Project, and the Materials Project or the COD lists a sample in its space group.", "No moments survive from a start with parallel spins.", "The band gap is direct, at a point near k = (0.33, 0, 0). The valence bands are as high at a point near k = (0.22, 0.22, 0.11), to within 0.01 eV. Here k is in the reciprocal axes of the conventional cell."]}, "run_times": {"relaxation_and_ground_state": ["The learned potential PET-MAD, first guess at the structure, which DFT may not use (72 atoms): 22 s on 4 vCPUs (Intel Xeon).", "r²SCAN single point, 2 runs (72 atoms): 41 s (2×2×2 k-mesh) and 42 s (3×3×3 k-mesh, spin-polarised) on 4 vCPUs (AMD EPYC).", "r²SCAN single point (72 atoms, 54 k-points): 19 s on 16 vCPUs (AMD EPYC).", "r²SCAN relaxation (72 atoms, 3×3×3 k-mesh, 5 steps): 24 s on 16 vCPUs (AMD EPYC).", "r²SCAN single point with band energies, 2 runs (72 atoms, 3×3×3 k-mesh): 23 s (bands at 15 k-points) and 32 s (bands at 20 k-points) on 16 vCPUs (AMD EPYC).", "r²SCAN+SOC single point with band energies, 2 runs (72 atoms, 2×2×2 k-mesh, bands at 10 k-points): 66 to 75 s each on 16 vCPUs (AMD EPYC).", "Together these used 71 vCPU-minutes."]}}